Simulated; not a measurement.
{"formula": "Nb3Ru4Al", "space_group": "P4/mmm", "property": "electric field gradients and quadrupole couplings", "method": {"name": "r²SCAN", "program": "dft", "known_error": "In our tests on 74 crystals, none a known magnet or with a U, 83 quadrupole couplings lay typically 10% from the measured ones, but small ones can be far off, and in four salts with nearly degenerate d orbitals Fe's Mössbauer splittings were mostly 1.6 to 3 times too large."}, "notes": ["The gradients are for atoms at rest. Vzz is the tensor's principal value of largest size. A coupling is the size of eQVzz/h, for the isotope's tabulated quadrupole moment Q (Stone, IAEA, INDC(NDS)-0833, 2021). A site's number counts its element's sites in the structure's order.", "The gradients are those of the magnetic state, whose order, uneven filling of the orbitals or slight distortion can give a site a gradient or an asymmetry that the structure's symmetry forbids. Where it makes a site's atoms differ, the largest is given. An NQR line leaves out the hyperfine field of that order, which would split it."], "caution": "The crystal's structure or ground state is in some doubt; see the notes after the results.", "values": {"sites": {"Nb1": {"Vzz_1e21_V_per_m2": 0.32, "asymmetry": 0.0, "isotope": "93Nb", "quadrupole_coupling_size_MHz": 2.46, "highest_NQR_line_MHz": 0.41}, "Nb2": {"Vzz_1e21_V_per_m2": 2.41, "asymmetry": 0.0, "isotope": "93Nb", "quadrupole_coupling_size_MHz": 18.6, "highest_NQR_line_MHz": 3.1}, "Ru1": {"Vzz_1e21_V_per_m2": -1.44, "asymmetry": 0.0, "isotope": "101Ru", "quadrupole_coupling_size_MHz": 16.0, "highest_NQR_line_MHz": 4.81}, "Ru2": {"Vzz_1e21_V_per_m2": -3.49, "asymmetry": 0.0, "isotope": "101Ru", "quadrupole_coupling_size_MHz": 38.8, "highest_NQR_line_MHz": 11.6}, "Al": {"Vzz_1e21_V_per_m2": -0.95, "asymmetry": 0.0, "Vzz_axis": "along c", "isotope": "27Al", "quadrupole_coupling_size_MHz": 3.38, "highest_NQR_line_MHz": 1.01}}}, "structure": {"cell": {"a": 3.086, "c": 12.798}, "sites": [["Nb", "1a", 0, 0, 0], ["Nb", "2g", 0, 0, 0.261], ["Ru", "2h", 0.5, 0.5, 0.1393], ["Ru", "2h", 0.5, 0.5, 0.3827], ["Al", "1b", 0, 0, 0.5]], "relaxed_in": "r²SCAN", "starting_structure": "a calculated one from the Alexandria database"}, "ground_state": {"method": "r²SCAN", "program": "dft", "energy_above_hull_meV_per_atom": 87, "magnetic_order": "ferromagnetic", "kind_of_order_is_decided_in_this_method": false}, "notes_on_the_results": {"notes": ["By Löwdin's projections, Al's p orbital along the axis of Vzz holds 0.84 electrons, and the two across it 0.73 each on average. These counts move charge from anions to cations, so they compare only between sites with like neighbours, and to about 0.03 electron. In our tests an imbalance of under 0.2 electron followed the gradient poorly.", "At Nb1, Nb2, Ru1 and Ru2, a coarser mesh of k-points may change the gradient by up to a quarter, or by 0.04 × 10²¹ V/m² where it is small.", "The remaining notes are on the crystal's structure and ground state.", "The magnetic order is undecided, since the lowest states are too close to rank with confidence. DFT often gives a metal weak moments that the real one lacks, so this one's may not be real."]}, "run_times": {"this_property": ["r²SCAN single point with electric field gradients, 2 runs (8 atoms, spin-polarised): 32 s (1,536 k-points) and 41 s (3,200 k-points) on 16 vCPUs.", "r²SCAN single point (8 atoms, 784 k-points, spin-polarised): 62 s on 4 vCPUs (AMD EPYC).", "Together these used 24 vCPU-minutes."]}}